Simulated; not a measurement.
{"formula": "Ba2AgAl7", "space_group": "P-4m2", "property": "optical response and colour of a metal", "method": {"name": "r²SCAN", "program": "dft", "known_error": "In our tests on 21 metals, its reflectance near 633 nm missed the measured one by 4 percentage points in the median, but by 19 to 28 in copper, TiN and AuAl₂, and in an earlier test by 38 in VN."}, "notes": ["The spectrum is that of independent particles, without local fields or spin–orbit coupling. The free electrons' damping isn't calculated, but taken as 0.1 eV. The transitions between bands are smeared by 0.1 eV, and their lifetimes, which would smooth peaks and dips, are left out.", "A reflectance is a flat surface's at normal incidence, and the colour is that of its mirror reflection in daylight. They and ε are means over polarisations. The film is free-standing and has that mean ε, and the sunlight is AM1.5G. The sphere is far smaller than the wavelength, and a value for a range is a mean over photon energy.", "The lowest plasmon is taken as the first energy at which ε₁ rises through zero with an ε₂ under 2, or under 5 if that zero is sharp. The strongest peak of energy loss can lie far higher. Over 8 eV ε₁ often grazes zero, so the plasmon can be many eV wide, and another zero could have counted. Its energy hasn't been tested against measurement."], "structure": {"cell": {"a": 4.555, "c": 11.385}, "sites": [["Ba", "2g", 0, 0.5, 0.252], ["Ag", "1a", 0, 0, 0], ["Al", "1b", 0.5, 0.5, 0], ["Al", "1c", 0.5, 0.5, 0.5], ["Al", "1d", 0, 0, 0.5], ["Al", "2g", 0, 0.5, 0.6323], ["Al", "2g", 0, 0.5, 0.8731]], "relaxed_in": "r²SCAN", "starting_structure": "a calculated one from the Alexandria database"}, "values": {"unscreened_plasma_energy_of_free_electrons_eV": 3.61, "least_unscreened_plasma_energy_over_polarisations_eV": 2.41, "polarisation_of_plasmon_and_onset": "across c", "lowest_plasmon_eV": 11.82, "interband_onset_eV": null, "reflectance_percent": {"450 nm": 60, "550 nm": 59, "633 nm": 59, "650 nm": 58}, "permittivity_at_633_nm": {"ε1": 1.3, "ε2": 30}, "interband_ε2": {"0.5 eV": 45, "0.75 eV": 33, "1 eV": 28, "1.25 eV": 22, "1.5 eV": 21, "2 eV": 29, "3 eV": 17, "5 eV": 4.4}, "colour_CIELAB": {"L*": 81, "a*": 1, "b*": -1, "C*": 1}, "sunlight_absorbed_by_an_opaque_piece_percent": 41, "daylight_through_a_10_nm_film_percent": 17, "width_of_hyperbolic_range_eV": 0.0, "absorption_of_a_small_sphere_in_water_um2_per_um3": {"400 to 700 nm": 12, "700 to 1350 nm": 5.4}, "mean_interband_ε2_from_800_to_2500_nm": 28}, "ground_state": {"method": "r²SCAN", "program": "dft", "energy_above_hull_meV_per_atom": 20, "magnetic_order": "none"}, "notes_on_the_results": {"notes": ["The free electrons' plasma energy is 3.61 eV (4.1 across c and 2.4 along c). The plasmon is given for light polarised across c, where the crystal conducts best. That polarisation's ε₁ first rises through zero at 1.23 eV, but with an ε₂ of 19 that is too damped to count as a plasmon. The lowest zero that is sharp, or has little loss, is the plasmon at 11.82 eV.", "Up to 8 eV, the mean ε₂ of the transitions between bands has a local peak of 30 at 1.9 eV. For light polarised across c, the ε₂ of the transitions between bands is already over 1 at 0.3 eV, the lowest energy that is looked at, so no onset is given. A clear window, in which it stays under 1 just above the plasmon, is looked for only where the plasmon lies under 5 eV.", "At 633 nm, depending on the polarisation, it reflects 61% across c and 54% along c, a contrast of 7 points.", "The absorption of a small sphere of it in water has no strong, clear peak between 0.5 and 5 eV, but rises to 113 μm² per μm³ by 5 eV. The sphere's plasmon needs ε₁ near −3.5 and a small ε₂.", "From 0.31 eV to 1.23 eV, ε₁ is negative for one polarisation and positive for another, and that is the widest of several such stretches. But to count as hyperbolic it has to be larger in size than ε₂ in both, and no such range is 0.05 eV wide. Within that stretch it comes nearest at 0.88 eV, where ε is −11 + 33i across c and 7.4 + 37i along c."]}, "run_times": {"this_property": ["r²SCAN single point with independent-particle optics (10 atoms, 256 k-points, 77 empty bands, k·p interpolation between the k-points): 13 min on 4 vCPUs (AMD EPYC)."]}}